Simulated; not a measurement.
{"formula": "La4Si2O7S3", "space_group": "I4_1/amd", "property": "band gap", "method": {"name": "HSE06, without phonons or spin–orbit coupling, but for the values that name the coupling", "program": "dft", "known_error": "In our tests on 150 semiconductors to which it gave 1 to 4 eV, HSE06 missed the measured gap by 0.3 eV on average, and was up to about 1 eV too narrow in ionic ones."}, "values": {"band_gap_eV": 3.74, "gap_type": "direct", "valence_top_at": "Γ", "conduction_bottom_at": "Γ", "least_direct_gap_eV": 3.74, "band_gap_with_spin_orbit_eV": 3.75}, "structure": {"origin_choice": 2, "cell": {"a": 12.159, "c": 14.443}, "sites": [["La", "16g", 0.1709, 0.4209, 0.875], ["La", "16h", 0, 0.0124, 0.3424], ["Si", "16h", 0, 0.1266, 0.0977], ["O", "8e", 0, 0.25, 0.1435], ["O", "16h", 0, 0.0264, 0.1742], ["O", "32i", 0.1164, 0.11, 0.044], ["S", "4a", 0, 0.75, 0.125], ["S", "4b", 0, 0.25, 0.375], ["S", "16f", 0.3506, 0, 0]], "relaxed_in": "r²SCAN", "starting_structure": "a measured one from the Crystallography Open Database"}, "ground_state": {"method": "r²SCAN", "program": "dft", "energy_above_hull_meV_per_atom": 0, "band_gap_eV": 2.98, "magnetic_order": "none"}, "notes_on_the_results": {"notes": ["The gap with spin–orbit coupling is HSE06's, plus the 0.01 eV that the coupling adds to the gap in r²SCAN on this structure."]}, "run_times": {"this_property": ["HSE06 single point with band energies (64 atoms, 2×2×2 k-mesh, bands at 2 k-points): 2.0 min on 32 vCPUs (AMD EPYC).", "r²SCAN+SOC single point with band energies (64 atoms, 2×2×2 k-mesh, with a search for the band edges over many further k-points): 1.7 min on 16 vCPUs (AMD EPYC).", "Together these used 91 vCPU-minutes.", "Of these, the runs added for a study of the band edges with spin–orbit coupling (methods run: r²SCAN+SOC) used 28 vCPU-minutes.", "A calculation may also rest on runs that weren't added for it."]}}